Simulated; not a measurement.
{"material": "amorphous As₂₃Ga₂₃Ge₂₁Se₃₃", "family": "infrared chalcogenide glasses", "design": {"base": "Se", "second": "Ga", "second_percent": 23, "third": "As", "third_percent": 23, "fourth": "Ge", "fourth_percent": 21}, "nominal_atomic_percent": {"As": 23.0, "Ga": 23.0, "Ge": 21.0, "Se": 33.0}, "method": "One cell of this glass, which learned potentials quenched from the melt and DFT then relaxed. One cell's values scatter about the glass's. The melts were cooled under a load, which was chosen to bring six trial glasses near their measured densities. So fast a quench leaves more disorder than a real glass has, and the composition may really crystallise or unmix. VASP then calculated the cells in r²SCAN+rVV10 at one k-point, without spin. A learned potential proposes how the ions follow a strain or a field, and directions in which it slides are pinned. That can leave one cell's modulus a fifth too high. The moduli are Voigt's averages, an upper bound. Neighbours are counted within 0.4 Å of the sum of their covalent radii but not across four-membered rings, and their means are over the atoms. The mean bond length averages each kind of bond's median. The formation energy is from the elements' crystals and molecules, with no correction. The electrons' responses are plain r²SCAN's. The spectrum is of independent electrons on a finer mesh, with the empty bands raised by HSE06's shift. Tauc's line is fitted where α is 100,000 to 400,000 per cm. The index is at 1550 nm, from that spectrum alone. The index leaves out the defects' absorption, below the Tauc gap or under 0.25 eV in r²SCAN. A nearly gapless cell's index can be a fifth from the others'.", "check_against_measurements": {"summary": "Against measurements on chalcogenide films and glasses, this method's mean error, and its root-mean-square error in a change, were: density 3% low and 4% (32 cases, and 1 with no value); Young's modulus 14% low and 20% (32 cases); index 7% high and 11% (18 cases); dielectric constant κ 4% high and 24% (8 cases, and 2 with no value); Tauc gap 22% low and 29% (27 cases). Over amorphous materials of all sorts, they were 1% high and 2% for 50 bond lengths, and 1% high and 13% for 53 coordination numbers. Between like materials the Tauc gap did no better than predicting no change. There were too few cases to judge dielectric constant κ. No formation energy or thermal conductivity was compared.", "properties": {"density": {"bar": "met", "least_change_taken_as_resolved": "10%"}, "Young's modulus": {"bar": "missed, with an error in a change of 20%, against a bar of 13% and 44% for predicting no change", "least_change_taken_as_resolved": "22%"}, "refractive index": {"bar": "missed, with an error in a change of 11%, against a bar of 3.5% and 22% for predicting no change", "least_change_taken_as_resolved": "13%"}, "mean bond length": {"bar": "missed, with an error in a change of 2.7% among films, against a bar of 2% and 22% for predicting no change", "least_change_taken_as_resolved": "4%"}, "mean coordination number": {"bar": "missed, with an error in a change of 13% (15% among films), against a bar of 10% and 69% for predicting no change", "least_change_taken_as_resolved": "17%"}}, "failed": {"Tauc gap, between like materials": "an error in a change of 29%, against a bar of 9% and 24% for predicting no change"}}, "atoms_in_the_cell": {"As": 23, "Ga": 23, "Ge": 21, "Se": 33}, "density_g_per_cm3": 4.883, "youngs_modulus_gpa": 43.925, "mean_coordination": 3.3, "mean_bond_length_angstrom": 2.466, "formation_energy_ev_per_atom": -0.238, "bulk_modulus_gpa": 30.835, "shear_modulus_gpa": 17.395, "failures": [], "structure_from_the_learned_potential": {"cubic_cell_side_angstrom": 13.602, "positions_angstrom": {"As": [[8.11, 12.501, 10.563], [0.105, 2.549, 13.572], [8.889, 1.637, 8.545], [2.503, 0.072, 6.649], [4.996, 6.489, 8.927], [2.141, 5.195, 6.695], [7.747, 0.213, 12.593], [9.785, 12.84, 4.15], [0.59, 3.457, 5.768], [13.46, 1.041, 11.608], [4.687, 2.719, 8.428], [5.175, 11.705, 3.719], [6.115, 4.678, 5.436], [1.638, 11.376, 2.29], [6.764, 13.356, 2.808], [0.377, 12.082, 0.332], [11.201, 1.86, 10.966], [1.621, 6.344, 8.776], [10.68, 0.851, 1.573], [6.041, 12.557, 9.127], [6.648, 7.892, 3.468], [3.454, 7.634, 1.175], [4.993, 6.825, 4.948]], "Ga": [[8.214, 3.867, 8.905], [3.912, 5.948, 2.972], [11.711, 7.541, 13.306], [8.391, 5.501, 12.849], [12.942, 6.41, 7.899], [10.112, 4.843, 1.937], [3.84, 4.174, 0.043], [12.123, 13.002, 4.922], [5.287, 1.1, 12.6], [1.018, 11.779, 7.5], [11.701, 10.429, 7.649], [2.554, 10.302, 10.351], [12.846, 9.649, 10.585], [7.972, 9.053, 7.9], [11.377, 4.301, 10.922], [8.699, 7.267, 4.587], [3.628, 1.941, 2.67], [1.609, 8.941, 2.173], [4.866, 0.324, 1.309], [7.17, 10.512, 11.55], [1.246, 6.558, 4.803], [12.087, 10.638, 0.837], [4.788, 9.607, 0.425]], "Ge": [[11.632, 4.203, 4.817], [4.062, 3.634, 6.255], [1.044, 2.353, 9.85], [4.794, 12.496, 6.269], [1.718, 4.64, 10.67], [3.888, 11.665, 1.448], [9.022, 10.71, 4.992], [7.91, 12.233, 0.981], [4.172, 4.414, 10.109], [6.869, 5.441, 7.652], [13.075, 0.556, 1.325], [4.339, 13.589, 10.596], [9.862, 1.523, 12.992], [2.524, 2.065, 5.033], [9.758, 1.902, 6.085], [6.087, 7.487, 10.838], [6.587, 1.105, 8.033], [6.636, 9.957, 4.727], [2.938, 1.079, 8.886], [13.245, 2.553, 7.838], [10.232, 12.065, 1.808]], "Se": [[9.199, 5.347, 10.599], [11.08, 9.735, 12.299], [9.34, 11.042, 7.445], [11.743, 0.714, 7.072], [8.624, 3.423, 0.491], [8.187, 8.623, 10.319], [13.127, 10.881, 5.742], [9.619, 6.949, 0.794], [10.38, 8.948, 4.265], [12.789, 5.856, 12.036], [12.293, 4.26, 2.453], [1.748, 4.989, 3.103], [2.659, 10.165, 8.015], [11.617, 4.35, 8.367], [11.639, 8.313, 8.859], [0.019, 0.796, 3.673], [1.193, 8.754, 11.495], [6.147, 0.949, 5.722], [8.781, 6.923, 7.081], [5.546, 3.518, 11.969], [6.328, 6.656, 13.02], [12.808, 8.437, 1.728], [2.088, 8.715, 4.536], [9.105, 4.947, 4.107], [2.772, 12.212, 11.717], [4.833, 9.517, 11.387], [12.82, 11.812, 9.356], [5.12, 4.006, 2.087], [2.45, 2.127, 0.254], [7.327, 9.943, 0.324], [5.876, 9.553, 6.975], [12.487, 6.583, 5.491], [2.683, 6.146, 12.976]]}}, "structure_relaxed_by_dft": {"cubic_cell_side_angstrom": 13.638, "positions_angstrom": {"As": [[8.114, 12.508, 10.605], [0.089, 2.636, 0.042], [8.783, 1.619, 8.832], [2.496, 0.106, 6.743], [5.097, 6.472, 8.915], [2.237, 5.26, 6.734], [7.758, 0.261, 12.595], [9.767, 12.787, 3.999], [0.646, 3.475, 6.013], [13.499, 1.135, 11.714], [4.633, 2.69, 8.457], [5.169, 11.738, 3.711], [6.163, 4.616, 5.487], [1.629, 11.455, 2.363], [6.775, 13.375, 2.779], [0.391, 12.181, 0.399], [11.26, 1.917, 11.004], [1.683, 6.378, 8.829], [10.708, 0.857, 1.55], [6.005, 12.546, 9.269], [6.596, 7.885, 3.476], [3.538, 7.711, 1.196], [5.021, 6.81, 5.038]], "Ga": [[8.291, 3.911, 9.022], [3.975, 5.99, 3.002], [11.788, 7.558, 13.281], [8.468, 5.514, 12.866], [13.033, 6.362, 7.931], [10.206, 4.873, 1.965], [3.869, 4.24, 0.021], [12.007, 13.038, 4.93], [5.271, 1.151, 12.623], [0.972, 11.834, 7.463], [11.714, 10.442, 7.588], [2.527, 10.348, 10.369], [12.886, 9.701, 10.545], [7.993, 9.034, 7.865], [11.459, 4.356, 10.89], [8.706, 7.216, 4.491], [3.629, 2.031, 2.658], [1.649, 9.009, 2.173], [4.877, 0.363, 1.319], [7.203, 10.489, 11.564], [1.328, 6.604, 4.825], [12.146, 10.668, 0.774], [4.796, 9.685, 0.388]], "Ge": [[11.896, 4.161, 4.859], [4.072, 3.61, 6.263], [1.047, 2.502, 9.977], [4.742, 12.415, 6.29], [1.821, 4.722, 10.772], [3.862, 11.737, 1.408], [9.01, 10.693, 4.912], [7.934, 12.289, 0.916], [4.226, 4.42, 10.132], [6.977, 5.419, 7.652], [13.125, 0.618, 1.4], [4.293, 13.616, 10.67], [9.899, 1.55, 13.003], [2.454, 2.051, 5.069], [9.371, 1.784, 6.265], [6.129, 7.482, 10.856], [6.523, 1.072, 8.184], [6.62, 9.97, 4.723], [2.867, 1.114, 9.007], [13.238, 2.282, 7.951], [10.264, 12.07, 1.696]], "Se": [[9.31, 5.471, 10.625], [11.124, 9.761, 12.266], [9.332, 11.02, 7.38], [11.209, 0.452, 6.987], [8.695, 3.434, 0.468], [8.211, 8.63, 10.297], [13.138, 10.924, 5.684], [9.709, 6.958, 0.761], [10.363, 8.936, 4.168], [12.898, 5.827, 12.091], [12.419, 4.405, 2.439], [1.794, 5.067, 3.073], [2.613, 10.209, 8.032], [11.694, 4.326, 8.39], [11.739, 8.334, 8.818], [13.544, 0.86, 3.776], [1.176, 8.811, 11.526], [6.252, 0.752, 5.859], [8.836, 6.927, 7.016], [5.606, 3.538, 11.983], [6.41, 6.696, 13.049], [12.884, 8.475, 1.669], [2.214, 8.756, 4.532], [9.043, 4.91, 4.016], [2.761, 12.209, 11.805], [4.852, 9.516, 11.395], [12.812, 11.868, 9.302], [5.169, 4.063, 2.059], [2.465, 2.196, 0.259], [7.337, 9.985, 0.33], [5.873, 9.58, 7.003], [12.613, 6.6, 5.522], [2.773, 6.247, 12.989]]}}, "run_times": ["melt and quench on a learned NEP in LAMMPS, and an anneal on PET-MAD-S 1.6, 6 runs (100 atoms): 996 to 1,182 s each on 4 vCPUs (AMD EPYC).", "r²SCAN+rVV10 relaxation in VASP, 6 runs (100 atoms): 388 to 793 s each on 16 vCPUs (AMD EPYC, Intel Xeon).", "r²SCAN response to a field in VASP, 4 runs (100 atoms): 1,309 to 1,713 s each on 16 vCPUs (AMD EPYC).", "r²SCAN+rVV10 force constants in VASP, 4 runs (100 atoms): 352 to 1,082 s each on 16 vCPUs (AMD EPYC, Intel Xeon).", "r²SCAN+rVV10 elastic constants in VASP, 6 runs (100 atoms): 592 to 1,141 s each on 16 vCPUs (AMD EPYC).", "HSE06 levels in VASP, 4 runs (100 atoms): 139 to 190 s each on 16 vCPUs (AMD EPYC).", "r²SCAN optical spectrum in VASP, 4 runs (100 atoms): 360 to 567 s each on 16 vCPUs (AMD EPYC)."]}